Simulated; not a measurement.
{"formula": "K3AgMn2Cl9", "space_group": "P-3m1", "property": "band gap", "method": {"name": "HSE06, without phonons or spin–orbit coupling", "program": "dft", "known_error": "In our tests HSE06 and r²SCAN disagreed on which magnets are half-metals, as on Co₂MnSi and Co₂FeSi, and we have no test of one spin's gap against measurement."}, "notes": ["HSE06 exaggerates a metal's splitting of the spins, and can make a half-metal of one that really has no such gap, or no moments.", "The calculation keeps the crystal's symmetry, so it could miss a gap that needs orbitals or charges to order, or atoms to pair.", "The remaining notes are on the crystal's structure and ground state.", "r²SCAN+U+rVV10 can choose the wrong magnetic order, or give one to a crystal that really has none."], "caution": "The crystal's structure or ground state is in some doubt; see the notes after the results.", "values": {"band_gap_eV": 0.0, "gap_of_one_spin_eV": 5.21, "sizes_of_the_largest_moments_within_atomic_spheres_μB": {"Mn": 4.28, "Ag": 0.18}}, "structure": {"cell": {"a": 7.06, "c": 8.678}, "sites": [["K", "1a", 0, 0, 0], ["K", "2d", "1/3", "2/3", 0.3426], ["Ag", "1b", 0, 0, 0.5], ["Mn", "2d", "1/3", "2/3", 0.834], ["Cl", "3e", 0.5, 0, 0], ["Cl", "6i", 0.1707, 0.8293, 0.6744]], "relaxed_in": "r²SCAN+U+rVV10 (U = 1.7 eV on Mn)", "starting_structure": "a calculated one from the Alexandria database"}, "ground_state": {"method": "r²SCAN+U+rVV10", "program": "dft", "energy_above_hull_meV_per_atom": 20, "band_gap_eV": 0.0, "magnetic_order": "ferromagnetic"}, "notes_on_the_results": {"notes": ["It is a half-metal in HSE06: the minority spin has a gap of 5.21 eV, with the Fermi level about 1.3 eV above the gap's lower edge.", "In r²SCAN+U+rVV10 it is a half-metal too.", "The remaining notes are on the crystal's structure and ground state.", "The Mn ions lie on a symmetry axis and, by a rough count from the net moment, may have their d level partly filled, and no run started from a Jahn–Teller distortion that alternates from ion to ion. So r²SCAN+U+rVV10 could have missed a gap that needs such a distortion, or an order of the orbitals or charges.", "The ground state's Fermi level lies about 0.6 eV below a gap of about 2.7 eV, with 1 hole between them for every 15 atoms.", "The crystal comes out as a metal with its U, which suits insulators: a U favours moments, and an order of charges or orbitals that would open a gap can be missed."]}, "run_times": {"this_property": ["HSE06 single point with band energies (15 atoms, 48 k-points, bands at 7 k-points, spin-polarised): 1.9 min on 16 vCPUs (Intel Xeon).", "HSE06 single point with band energies (15 atoms, 48 k-points, bands at 7 k-points, spin-polarised): 34 s on 32 vCPUs (AMD EPYC).", "PBEsol+U single point, 2 runs (15 atoms, 9 k-points, spin-polarised): 6 to 10 s each on 4 vCPUs.", "PBEsol+U search for the lowest filling of the orbitals (15 atoms, 9 k-points, spin-polarised, light settings): 10 s on 4 vCPUs (Intel Xeon).", "Together these used 50 vCPU-minutes."]}}